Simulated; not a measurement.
{"material": "amorphous Ta₅₆Pb₂₉Ti₈Ge₇ oxide", "nominal_atomic_percent": {"Ge": 2.34, "O": 66.56, "Pb": 9.7, "Ta": 18.73, "Ti": 2.68}, "how_its_cells_were_made": "The learned potential PET-MAD-S 1.6 cooled 6 melts of about 98 atoms (starting temperature 4200 to 4500 K) at 93 to 99 K/ps, with its pressure corrected to DFT's, to 45% of their starting temperature, and then to 300 K in a few ps. VASP, in r²SCAN+rVV10 without spin, then relaxed each glass's atoms and volume at 0 K. Springs kept the hot anions from pairing. So fast a quench leaves more disorder than a real glass has, and the composition may really crystallise or unmix.", "cell": "Number 3 of 6. One cell's values scatter about the glass's.", "atoms_in_the_cell": {"Ge": 2, "O": 64, "Pb": 9, "Ta": 18, "Ti": 3}, "structure": {"method": "A learned potential's quench, last relaxed in r²SCAN+rVV10 by our DFT code.", "cubic_cell_side_angstrom": 11.235, "positions_angstrom": {"Ge": [[3.2, 0.95, 0.04], [1.77, 8.41, 10.22]], "O": [[7.55, 3.34, 0.44], [6.98, 6.15, 5.48], [9.08, 6.2, 10.97], [5.18, 9.04, 1.6], [3.51, 4.14, 3.48], [5.24, 7.38, 7.24], [10.09, 4.21, 0.97], [9.48, 8.81, 9.55], [4.47, 6.4, 4.41], [8.6, 2.33, 2.63], [3.8, 0.21, 1.49], [10.24, 5.0, 9.06], [10.32, 11.12, 9.62], [7.58, 9.0, 0.24], [7.68, 11.16, 9.59], [3.38, 2.33, 7.36], [3.93, 0.45, 9.78], [10.94, 7.64, 7.87], [7.54, 8.5, 3.0], [8.33, 6.83, 8.25], [0.48, 7.3, 10.57], [3.06, 7.69, 9.25], [7.99, 3.11, 5.28], [2.01, 5.61, 1.27], [1.49, 3.19, 5.69], [8.18, 0.03, 1.11], [6.32, 0.12, 2.68], [1.21, 9.65, 9.06], [8.14, 8.78, 5.51], [5.52, 9.53, 9.43], [1.47, 5.49, 3.89], [9.85, 6.74, 4.92], [0.81, 1.63, 8.42], [9.27, 10.55, 7.32], [5.5, 4.11, 6.57], [10.33, 9.65, 0.84], [4.72, 5.75, 1.64], [8.5, 0.36, 4.77], [5.52, 0.28, 7.38], [1.54, 0.63, 11.05], [7.65, 4.3, 9.21], [5.99, 2.24, 8.66], [10.8, 1.04, 3.42], [8.02, 5.84, 2.94], [10.39, 1.73, 6.18], [3.02, 4.73, 9.86], [3.12, 5.61, 6.75], [9.7, 2.44, 9.97], [0.82, 3.27, 10.57], [1.19, 3.13, 2.0], [5.68, 6.57, 10.03], [10.69, 3.45, 3.85], [2.82, 7.86, 2.91], [2.65, 9.08, 0.32], [10.62, 1.11, 0.96], [3.97, 10.42, 3.73], [3.51, 2.66, 0.38], [10.25, 9.67, 3.67], [11.2, 9.62, 6.23], [6.05, 1.15, 11.11], [1.52, 10.29, 2.46], [5.53, 2.37, 2.35], [2.74, 1.75, 3.71], [5.18, 1.65, 5.04]], "Pb": [[0.7, 7.31, 5.53], [6.89, 6.73, 0.89], [1.65, 4.18, 7.98], [5.6, 3.91, 10.26], [6.53, 4.16, 3.74], [10.88, 6.63, 1.33], [1.48, 1.01, 6.33], [8.74, 1.46, 8.05], [8.48, 4.95, 7.08]], "Ta": [[7.04, 1.68, 1.39], [10.53, 2.7, 1.99], [1.7, 3.6, 3.91], [11.01, 10.73, 2.27], [4.9, 7.83, 9.02], [9.38, 10.08, 5.41], [4.8, 5.87, 6.15], [3.36, 9.48, 2.11], [8.13, 7.11, 4.33], [5.76, 0.25, 9.28], [8.91, 10.22, 10.82], [9.07, 4.19, 10.42], [4.41, 1.01, 3.4], [5.1, 2.17, 6.9], [3.33, 5.96, 2.79], [10.75, 9.52, 8.19], [2.25, 4.06, 0.14], [9.41, 2.1, 4.67]], "Ti": [[6.85, 9.76, 1.91], [9.74, 6.86, 9.23], [0.2, 1.43, 10.04]]}}, "density": {"method": "The volume that VASP's r²SCAN+rVV10 gave after the learned potential's quench.", "known_error": "It was 4% from the measured density (root mean square) in 45 oxide glasses and dense films.", "g_per_cm3": 7.53}, "thermal_conductivity": {"method": "Calculated by the harmonic theory of Allen and Feldman, in r²SCAN+rVV10 without spin, by our plane-wave PAW DFT code. That relaxed the cell's atoms again at its volume, to 0.003 eV/Å, and found its force constants by perturbation theory, at 500 eV and Γ. They were interpolated to 4×4×4 wavevectors, with the long-ranged forces of the Born charges. A mode's diffusivity sums its couplings to the others by the heat flux, and we gave that sum's delta function a Gaussian's standard deviation of 1 meV, which is four spacings of the lower half of the modes. The modes have Bose–Einstein statistics, and the structure is frozen at every temperature. Anharmonicity, the long free paths of sound waves, any electrons' heat and a film's interfaces are left out.", "known_error": "It usually reads low, and it failed its check on films. For about 55 bulk oxide glasses at room temperature, it gave a median 0.8 of the measured value, and 0.65 to 1.1 for eight in ten. About a quarter of those were measured as diffusivities, which we multiplied by our own heat capacities. For 19 oxide and nitride films the median was 0.8 too, but that range was 0.5 to 1.6, and it predicted the changes between one laboratory's films no better than assuming none. In–Zn and In–Ga–Zn oxides read 0.45 to 0.75, and no oxide of Hf or Zr could be checked. Other temperatures are nearly unchecked, and the cold values can be much lower still, as Si₃N₄'s was at 100 K.", "cautions": ["Some of these results are doubtful; see the notes after them."], "at_300_k_w_per_m_k": 0.559, "along_x_y_and_z_at_300_k_w_per_m_k": [0.58, 0.531, 0.565], "by_temperature_w_per_m_k": {"100 K": 0.306, "150 K": 0.401, "200 K": 0.47, "250 K": 0.521, "300 K": 0.559, "400 K": 0.607, "500 K": 0.636, "600 K": 0.653}, "notes_on_the_results": {"cautions": ["In this cell, some interpolated modes away from Γ are imaginary, and are left out."]}}, "dielectric_response": {"method": "Perturbation theory in r²SCAN+rVV10 by our DFT code, on a shifted 2×2×2 mesh, with the ions' part from the harmonic modes at Γ. One soft mode can dominate that part in a cell.", "known_error": "These weren't themselves checked against measurements. In 356 oxide cells both constants were a median 2% above those of a method in VASP, whose static constant erred by about 25% against measured oxides. That one was 1.6 to 1.8 times too high for five of nine films with much La or Zr, and only 0.4 to 0.6 of the four highest measured constants, those of Nb₂O₅, SrTa₂O₆, LaLuO₃ and a bismuth borate.", "electronic_dielectric_constant": 4.41, "static_dielectric_constant": 25.4, "mean_born_charges_e": {"Ge": 3.95, "O": -2.47, "Pb": 3.34, "Ta": 5.89, "Ti": 4.68}}, "run_times": ["r²SCAN+rVV10 relaxation, perturbation theory with a field and Allen–Feldman sums in our DFT code (96 atoms): 612 s on 16 vCPUs (AMD EPYC)."]}